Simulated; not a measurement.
{"formula": "BaIr2B2", "space_group": "I4/mmm", "property": "Bader charges", "method": {"name": "r²SCAN, with Bader's analysis of the density", "program": "our DFT code", "known_error": "In our tests on over 100 crystals, our DFT code's and VASP's mean charges of an element differed by 0.01 e in the median, and by about 0.3 e at most, in perchlorates, where our DFT code's match a calculation with all the electrons."}, "notes": ["A Bader charge is not an oxidation state: in a salt it's usually smaller, and in an alloy it also counts how the atoms share the space.", "Our own script averages the atoms' charges, and gives any maximum of the density on a bond between two like atoms of a non-metal or metalloid to those atoms.", "Electrons between the atoms, as in an electride, count as an atom's unless the density has a maximum there.", "The values leave out spin–orbit coupling."], "values": {"mean_charges_e": {"Ba": 1.3, "Ir": -0.59, "B": -0.06}, "mean_basin_volumes_Å3": {"Ba": 26.3, "Ir": 19.7, "B": 11.6}}, "structure": {"cell": {"a": 3.936, "c": 11.465}, "sites": [["Ba", "2a", 0, 0, 0], ["Ir", "4d", 0, 0.5, 0.25], ["B", "4e", 0, 0, 0.3174]], "relaxed_in": "r²SCAN", "starting_structure": "a calculated one from the Materials Project"}, "ground_state": {"method": "r²SCAN", "program": "our DFT code", "energy_above_hull_meV_per_atom": 0, "magnetic_order": "none"}, "run_times": {"this_property": ["Our DFT code, r²SCAN single point with Bader charges (5 atoms, 972 k-points): 13 s on 4 vCPUs (AMD EPYC)."]}}